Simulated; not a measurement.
{"formula": "RbSn2(AsO4)3", "space_group": "R-3c", "property": "Mössbauer parameters", "of": {"nucleus": "119Sn"}, "method": {"name": "r²SCAN", "program": "dft", "known_error": "In our tests its isomer shifts missed 27 measured ones by 0.12 mm/s on average, and its splittings were typically a quarter off, and too large for tin(II)."}, "notes": ["The parameters are for atoms at rest. Velocities are for the γ ray of 23.87 keV. The splitting has the sign of eQVzz, for the excited level's tabulated quadrupole moment Q of −132 mb (Stone, IAEA, INDC(NDS)-0833, 2021).", "The isomer shift is against CaSnO₃ or SnO₂, from the density at the nucleus by a straight line that is fitted to the measured shifts of 27 sites. How well it ranks similar crystals hasn't been tested.", "Spin–orbit coupling is left out, which can move the gradients at and beside Sn. In our tests it moved some heavy elements' by next to nothing, and Bi's in Bi₂Se₃ by over half.", "The remaining notes are on the crystal's structure and ground state.", "The gap in r²SCAN is typically 20 to 30% too narrow, by our tests."], "caution": "The crystal's structure or ground state is in some doubt; see the notes after the results.", "structure": {"cell": {"a": 8.787, "c": 24.876}, "sites": [["Rb", "6b", 0, 0, 0], ["Sn", "12c", 0, 0, 0.1512], ["As", "18e", 0.2797, 0, 0.25], ["O", "36f", 0.0344, 0.1929, 0.9012], ["O", "36f", 0.0754, 0.2183, 0.1968]], "relaxed_in": "r²SCAN", "starting_structure": "a calculated one from the Materials Cloud three-dimensional crystals database, as copied in the data set Massive Atomic Diversity"}, "values": {"sites": {"Sn": {"isomer_shift_mm_per_s": -0.22, "quadrupole_splitting_mm_per_s": 0.11, "Vzz_1e21_V_per_m2": -1.35, "asymmetry": 0, "Vzz_axis": "along c"}}}, "ground_state": {"method": "r²SCAN", "program": "dft", "energy_above_hull_meV_per_atom": 11, "magnetic_order": "none"}, "notes_on_the_results": {"notes": ["By Löwdin's projections, Sn's valence shell holds 0.75 s and 1.39 p electrons, of which the p orbital along the axis of Vzz holds 0.48 electrons, and the two across it 0.46 each on average. These counts move charge from anions to cations, so they compare only between sites with like neighbours, and to about 0.03 electron. In our tests an imbalance of under 0.2 electron followed the gradient poorly. In a few test crystals an s electron was worth about +3.6 mm/s of shift, and a p electron −0.4.", "The remaining notes are on the crystal's structure and ground state.", "The crystal lies 11 meV per atom above another structure of this formula, one built by analogy with a form of RbSn₂P₃O₁₂, in space group R-3."]}, "run_times": {"this_property": ["r²SCAN single point with electric field gradients (36 atoms, 108 k-points): 12 s on 16 vCPUs (AMD EPYC).", "r²SCAN single point (36 atoms, 108 k-points): 18 s on 16 vCPUs (AMD EPYC).", "Together these used 8.0 vCPU-minutes."]}}